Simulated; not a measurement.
{"formula": "Cs2HPO3", "space_group": "Pnma", "property": "band gap", "method": {"name": "HSE06, without phonons or spin–orbit coupling, but for the values that name the coupling", "program": "dft"}, "notes": ["HSE06's band edges were sought on its k-mesh, at points where the ground state's bands lie at or near their edges, and where its own levels pointed to a narrower gap. So a place that symmetry doesn't fix is usually taken from those bands, and is only rough.", "Coordinates of k are in the reciprocal axes of the conventional cell."], "values": {"band_gap_eV": 6.53, "gap_type": "indirect, but nearly direct", "valence_top_at": "Γ", "conduction_bottom_at": "near k = (0.33, 0.2, 0)", "least_direct_gap_eV": 6.56, "least_direct_gap_at": "near k = (0.33, 0.13, 0)", "band_gap_with_spin_orbit_eV": 6.53}, "structure": {"cell": {"a": 8.261, "b": 6.415, "c": 11.029}, "sites": [["Cs", "4c", 0.0045, 0.25, 0.2203], ["Cs", "4c", 0.1645, 0.25, 0.581], ["H", "4c", 0.061, 0.25, 0.931], ["P", "4c", 0.2347, 0.25, 0.9179], ["O", "4c", 0.3007, 0.25, 0.0471], ["O", "8d", 0.2266, 0.5512, 0.3482]], "relaxed_in": "r²SCAN", "starting_structure": "a guess, made by putting other elements into another crystal's structure, and relaxing or resizing it with learned potentials"}, "ground_state": {"method": "r²SCAN", "program": "dft", "energy_above_hull_meV_per_atom": 0, "band_gap_eV": 5.53, "magnetic_order": "none"}, "notes_on_the_results": {"notes": ["Spin–orbit coupling doesn't change the gap in r²SCAN on this structure, and so is taken not to change HSE06's."], "on_the_method": {"known_error": "In our tests on 19 crystals other than halides to which it gave over 6 eV, HSE06 missed the measured gap, mostly an edge of absorption, by 0.65 eV on average, and was usually too narrow."}}, "run_times": {"this_property": ["HSE06 single point with band energies (28 atoms, 12 k-points, bands at 8 k-points): 55 s on 16 vCPUs (Intel Xeon).", "r²SCAN+SOC single point with band energies (28 atoms, 18 k-points, with a search for the band edges over many further k-points): 51 s on 16 vCPUs (Intel Xeon).", "Together these used 28 vCPU-minutes.", "Of these, the runs added for a study of the band edges with spin–orbit coupling (methods run: r²SCAN+SOC) used 14 vCPU-minutes.", "A calculation may also rest on runs that weren't added for it."]}}